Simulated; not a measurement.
{"formula": "La2CuS4", "space_group": "P2_1/c", "property": "lattice thermal conductivity", "of": {"temperature_K": 600}, "method": {"name": "the phonons' Boltzmann equation with three-phonon, four-phonon and isotope scattering, and wave-like tunnelling between branches, on forces from r²SCAN", "program": "The DFT code, phono3py 4.13 and FourPhonon 1.3, with our own scripts for the force constants", "known_error": "In our tests near 300 K, some in PBEsol, crystals that were too anharmonic for this method or had imaginary modes came out at 0.3 to 4 times the measured value."}, "notes": ["An element's sites are numbered in the order in which the structure lists them.", "Wavevectors q are in the reciprocal axes of the conventional cell.", "The remaining notes are on the crystal's structure and ground state.", "r²SCAN puts Cu's and Ag's filled d levels too high, so such a compound's gap is typically 0.6 to 1.1 eV too narrow, and can close."], "caution": "Some of these results are doubtful; see the notes after them.", "structure": {"cell": {"a": 7.76, "b": 7.584, "c": 10.919, "beta": 104.66}, "sites": [["La", "4e", 0.0295, 0.1251, 0.3249], ["La", "4e", 0.4404, 0.2021, 0.139], ["Cu", "4e", 0.1776, 0.6163, 0.4959], ["S", "4e", 0.0539, 0.2123, 0.5867], ["S", "4e", 0.2527, 0.605, 0.707], ["S", "4e", 0.2903, 0.0675, 0.875], ["S", "4e", 0.3897, 0.5548, 0.0259]], "relaxed_in": "r²SCAN", "starting_structure": "a measured one from the Crystallography Open Database"}, "values": {"conductivity_W_per_m_K": null}, "ground_state": {"method": "r²SCAN", "program": "dft", "energy_above_hull_meV_per_atom": 1, "magnetic_order": "none"}, "notes_on_the_results": {"notes": ["The conductivity isn't settled, since at 600 K the calculated widths of its phonons are on average 14.3% of their frequencies, and we trust this perturbation theory only up to 8%. Without four-phonon scattering, whose calculated rates are unsure once they are so high, the mean width would be 7.4%. The fitted force constants give no imaginary phonon.", "The solution itself came to 0.43 W/(m K), as a mean over directions. That and the figures below may be far off, and count as no values. In our tests, crystals that were too anharmonic mostly came out at 0.4 to 0.9 times their measured conductivities, but CuI at 4 times. The force constants were fitted to the forces in 70 randomly displaced supercells, with Born charges found by perturbation theory with r²SCAN.", "By direction, the solution came to 0.40 W/(m K) along a, 0.45 along b and 0.44 along c, and its principal values are 0.39, 0.45 and 0.45. The lowest lies 15° from a.", "The heat capacity is 1.83 MJ/(m³ K). In displacements as large as classical thermal motion's, the cubic forces are 28% of the harmonic ones. The strongest bonds set that figure, which says little of a loosely held atom. Over all the modes, most of which carry little heat, the phonons' widths are on average 14.3% of their frequencies, and would be 7.4% without four-phonon scattering. Four-phonon collisions make 34% of the scattering of those that carry the heat.", "Half of the heat is carried by phonons below 35 cm⁻¹, and nine tenths below 203, in a spectrum that reaches 462 and whose widest gap runs from 337 to 461. Half is carried by free paths of over 2.6 nm, in modes that hold 0.40% of the heat capacity. Half is carried by phonons that are faster than 1.9 km/s, and half by those that live longer than 1.2 ps. These medians follow whichever modes still carry the heat, so more scattering can raise them.", "By frequency, in steps of 25 cm⁻¹ from zero, the shares of the heat are 27, 34, 7, 9, 6, 4, 2, 1, 3 and 4%, with 4% above 250. By branch, counted from the lowest at each wavevector, the first 6 carry 18, 23, 16, 2, 1 and 1%, and the other 78 together 39%.", "These are the 8 modes with the largest shares of the heat on this mesh of 175 wavevectors, each with its number of equivalent wavevectors, its frequency, speed and lifetime, and their joint share: branch 3 at q = (0, 0, 1/5), ×2, 27 cm⁻¹, 4.1 km/s, 4.4 ps, 6.7%; branch 1 at q = (0, 1/7, 0), ×2, 16 cm⁻¹, 2.4 km/s, 11 ps, 5.9%; branch 2 at q = (0, 1/7, 1/5), ×4, 24 cm⁻¹, 2.4 km/s, 4.6 ps, 4.2%; branch 3 at q = (0, 1/7, 0), ×2, 29 cm⁻¹, 4.2 km/s, 2.5 ps, 3.9%; branch 2 at q = (0, 1/7, 0), ×2, 17 cm⁻¹, 2.6 km/s, 6.0 ps, 3.5%; branch 2 at q = (0, 0, 1/5), ×2, 16 cm⁻¹, 2.3 km/s, 6.6 ps, 3.0%; branch 3 at q = (1/5, 0, 0), ×2, 39 cm⁻¹, 3.7 km/s, 1.7 ps, 2.9%; branch 1 at q = (1/5, 0, 0), ×2, 21 cm⁻¹, 2.4 km/s, 3.7 ps, 2.7%. The modes nearest Γ also stand for the longer waves that the mesh misses, so their shares, and those of the lowest frequencies, depend on the mesh. The four-phonon rates are sampled at random, so the lifetime and share of a mode that is scattered mostly that way can be far off.", "It would be 24% higher without four-phonon scattering, the same with one isotope of each element, and the same by relaxation times, which treat every collision as resisting the flow. Tunnelling between modes gives 69% of it, or 0.30 W/(m K), which is left out of the shares of the heat above. Our own correction for the longest sound waves, which phono3py's mesh samples poorly, gives 5% of the conductivity. In grains of 100 nm, whose walls scatter every phonon, it is 0.42 W/(m K), or 98% as much. That includes 0.30 W/(m K) of tunnelling, which was calculated again with the walls' scattering added to the modes' widths. Of the heat in those grains, tunnelling aside, half is carried below 38 cm⁻¹ and nine tenths below 211, and the lowest three branches carry 53%. With tunnelling, the conductivity within such a grain is 0.39 W/(m K) along a, 0.44 along b and 0.43 along c. Tunnelling isn't calculated again for the mean values without four-phonon scattering and with one isotope of each element, but is held at 0.30 W/(m K).", "By the fitted force constants, the lowest optical mode at Γ is 39 cm⁻¹, with 73% of its kinetic energy on Cu and 23% on La (12% on La2 and 11% on La1); and the lowest mode of the waves that double the cell, at q = (0, 0, 1/2), is 27 cm⁻¹, with 54% of its kinetic energy on La (36% on La2 and 18% on La1), 28% on Cu and 17% on S. Under 40 cm⁻¹ the fit can be off by tens of cm⁻¹, and can hide a weak instability. A mode can be low because its atoms are heavy, so these shares needn't show which atom is held most loosely.", "At 600 K its phonons are strongly damped. Heat then also shifts their frequencies, which is left out, and can change the value by a third or more.", "A separate calculation of its harmonic spectrum, by frozen waves, found no imaginary mode at its own wavevectors.", "The remaining notes are on the crystal's structure and ground state.", "Learned potentials relaxed some other structures of this formula and put them higher, and DFT didn't calculate them, so one may still be lower."]}, "run_times": {"this_property": ["Drawing of randomly displaced supercells: 4 s on 4 vCPUs (AMD EPYC).", "r²SCAN single point, 74 runs: from 17 s (140 atoms, 2 k-points) to 3.2 min (140 atoms, 2×2×2 k-mesh) on 16 vCPUs, summing to 67 min.", "r²SCAN DFPT permittivity and Born charges with their ground state (28 atoms, 24 k-points, further k-points of its own for the field's response): 41 s on 16 vCPUs (AMD EPYC).", "phono3py and FourPhonon, phonon Boltzmann transport with three-phonon scattering and randomly sampled four-phonon processes, after a fit of force constants to given forces (28 atoms, 175 three-phonon q-points): 9.2 min on 16 vCPUs (AMD EPYC).", "Together these used 21 vCPU-hours."]}}